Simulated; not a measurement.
{"formula": "NpIBr3", "space_group": "Pmma", "property": "electric field gradients and quadrupole couplings", "method": {"name": "r²SCAN+rVV10", "program": "dft", "known_error": "In our tests on 74 crystals, none a known magnet or with a U, 83 quadrupole couplings lay typically 10% from the measured ones, but small ones can be far off, and in four salts with nearly degenerate d orbitals Fe's Mössbauer splittings were mostly 1.6 to 3 times too large."}, "notes": ["The gradients are for atoms at rest. Vzz is the tensor's principal value of largest size. A coupling is the size of eQVzz/h, for the isotope's tabulated quadrupole moment Q (Stone, IAEA, INDC(NDS)-0833, 2021). A site's number counts its element's sites in the structure's order.", "Spin–orbit coupling is left out, which can move the gradients at and beside Np and I. In our tests it moved some heavy elements' by next to nothing, and Bi's in Bi₂Se₃ by over half.", "The gradients are those of the magnetic state, whose order, uneven filling of the orbitals or slight distortion can give a site a gradient or an asymmetry that the structure's symmetry forbids. Where it makes a site's atoms differ, the largest is given. An NQR line leaves out the hyperfine field of that order, which would split it.", "The remaining notes are on the crystal's structure and ground state.", "A partly filled 5f shell has several states in r²SCAN, and a calculation can end in one that is up to 0.1 eV per atom above the lowest, with another gap and another ranking of the magnetic orders.", "The ground state's moments on neptunium are the spins alone, without the orbital moments that spin–orbit coupling brings. The real moments on neptunium, and their order, may be quite different, or they may vanish.", "r²SCAN puts the filled 5f levels of neptunium too high and the empty ones too low, so the real gap may be much wider than r²SCAN's, as it was by 1.5 to 2 eV in our tests of three dioxides.", "The ground state leaves out spin–orbit coupling, which may narrow its gap.", "r²SCAN+rVV10 can choose the wrong magnetic order, or give one to a crystal that really has none."], "caution": "Some of these results are doubtful; see the notes after them.", "values": {"sites": {"Np": {"Vzz_1e21_V_per_m2": null}, "I": {"Vzz_1e21_V_per_m2": 20.5, "asymmetry": 0.13, "isotope": "127I", "quadrupole_coupling_size_MHz": 342, "highest_NQR_line_MHz": 102}, "Br1": {"Vzz_1e21_V_per_m2": 11.6, "asymmetry": 0.06, "Vzz_axis": "along c (towards a neighbouring Np)", "isotope": "79Br", "quadrupole_coupling_size_MHz": 86.7, "highest_NQR_line_MHz": 43.4}, "Br2": {"Vzz_1e21_V_per_m2": -13.9, "asymmetry": 0.42, "Vzz_axis": "along c", "isotope": "79Br", "quadrupole_coupling_size_MHz": 104, "highest_NQR_line_MHz": 53.4}}}, "structure": {"cell": {"a": 9.138, "b": 4.273, "c": 9.435}, "sites": [["Np", "2e", 0.25, 0, 0.2315], ["I", "2e", 0.25, 0, 0.538], ["Br", "2e", 0.25, 0, 0.9501], ["Br", "4j", 0.0438, 0.5, 0.2315]], "relaxed_in": "r²SCAN+rVV10", "starting_structure": "a calculated one from the Alexandria database"}, "ground_state": {"method": "r²SCAN+rVV10", "program": "dft", "energy_above_hull_meV_per_atom": 100, "magnetic_order": "antiferromagnetic", "kind_of_order_is_decided_in_this_method": false}, "notes_on_the_results": {"notes": ["In 10²¹ V/m², Vzz comes out as +15.7 (asymmetry 0.93) at Np. That isn't given as a value, since the f shell may be partly filled, and this calculation can't be relied on for which of its orbitals are filled.", "By Löwdin's projections, Br1's p orbital along the axis of Vzz holds 1.65 electrons, and the two across it 1.80 each on average; Br2's p orbital along the axis of Vzz holds 1.83 electrons, and the two across it 1.69 each on average. These counts move charge from anions to cations, so they compare only between sites with like neighbours, and to about 0.03 electron. In our tests an imbalance of under 0.2 electron followed the gradient poorly.", "Where the asymmetry is near 1, Vzz's sign and axis say little.", "The remaining notes are on the crystal's structure and ground state.", "Its orders lie further apart than couplings of spins could put them, mostly by their fillings of the 5f orbitals, so the order is in doubt."]}, "run_times": {"this_property": ["r²SCAN+rVV10 single point with electric field gradients (20 atoms, 60 k-points, spin-polarised): 7.1 min on 16 vCPUs (Intel Xeon).", "r²SCAN+rVV10 single point (20 atoms, 60 k-points, spin-polarised): 6.5 min on 16 vCPUs (Intel Xeon).", "Together these used 3.6 vCPU-hours."]}}